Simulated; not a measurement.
{"formula": "PtS", "space_group": "P4_2/mmc", "property": "the band gap in LAK, TASK, mTASK or HLE17, semilocal stand-ins for a hybrid", "method": {"name": "a meta-GGA made for gaps, starting from the crystal as relaxed in r²SCAN", "program": "VASP 6.6.1", "settings": {"functional": "LAK"}, "run_in": "LAK", "in_general": "Each meta-GGA is self-consistent on the ground state's structure and magnetic order, without spin–orbit coupling. In our tests against measured gaps, mean errors for s–p semiconductors and wide-gap insulators were: TASK +0.1 and −0.5 eV, mTASK +0.4 and +0.5, LAK −0.2 and −2.4, HLE17 −0.3 and −1.7, and r²SCAN −0.6 and −2.5. All were low for oxides with empty d shells, and TASK averaged −0.7 in oxides and fluorides. VASP gives the levels, and our own scripts find the band edges. Any check in GPAW calls Libxc through a wrapper of our own for LAK and HLE17, and makes some of its PAW files afresh."}, "structure": {"cell": {"a": 3.495, "c": 6.112}, "sites": [["Pt", "2c", 0, 0.5, 0], ["S", "2e", 0, 0, 0.25]], "relaxed_in": "r²SCAN", "starting_structure": "a measured one from the Crystallography Open Database"}, "values": {"band_gap_in_LAK_in_eV": 0.98, "excess_of_the_least_direct_gap_over_the_band_gap_in_LAK_in_eV": 0}, "notes_on_the_results": {"notes": ["Band gap in LAK, by VASP, on the structure that r²SCAN gave: 0.98 eV, direct, at M.", "Band gap in r²SCAN itself, by our DFT code in the ground state: 0.79 eV, direct, at M."]}, "run_times": {"this_calculation": ["VASP, LAK ground state and band-edge search (4 atoms, 294 k-points): 75 s on 16 vCPUs (AMD EPYC)."]}}